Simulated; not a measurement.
{"formula": "Nb3TeBr3Cl4", "space_group": "P3m1", "property": "one free layer's structure and bands, and the energy to peel it off the crystal", "method": {"name": "r²SCAN+rVV10, with HSE06 for the gap that is marked so", "program": "dft", "known_error": "In our tests its exfoliation energies lay within the wide scatter of measurements for three crystals and 35% under the one measurement for a fourth, the gaps of 11 monolayers were on average a fifth narrower than tunnelling spectra give on a substrate (which itself narrows them), and the ionisation energies of three dichalcogenides were within 0.15 eV of the usual values on a substrate, so that with the narrow gaps their affinities came out 0.4 to 0.6 eV too large, while wide-gap BN's ionisation energy was 1.5 eV too small. Those tests were all without HSE06."}, "notes": ["The layer is polar, so its ionisation energies and affinities are for its lower face and then its upper one, by the heights in its structure.", "The layer's other figures leave out spin–orbit coupling.", "The shortest contact between the crystal's layers is Te–Cl.", "The layer was relaxed with about 14 Å of vacuum between its images, keeping its symmetry, and wasn't tested for distortions or unstable vibrations. Its cell is converged to about 0.3% by its stress, with any steps made between relaxations in fixed cells.", "The space group and the ground state are the bulk crystal's, as are the sizes of the errors in the later notes, though their warnings about the method hold for the layer too."], "caution": "Some of these results are doubtful; see the notes after them.", "structure": {"free_layer": {"layer_group_in_its_standard_setting": "p3m1", "cell": {"a": 7.062, "b": 7.062, "gamma": 120.0}, "columns": ["element", "x", "y", "height_Å"], "atoms": [["Nb", 0.2738, 0.1369, -0.278], ["Nb", 0.8631, 0.1369, -0.278], ["Nb", 0.8631, 0.7261, -0.278], ["Te", 0.0, 0.0, 1.844], ["Br", 0.0045, 0.5023, 1.135], ["Br", 0.4977, 0.5023, 1.135], ["Br", 0.4977, 0.9955, 1.135], ["Cl", 0.1636, 0.3273, -1.844], ["Cl", 0.1636, 0.8364, -1.844], ["Cl", 0.6727, 0.8364, -1.844], ["Cl", 0.6667, 0.3333, -1.576]], "relaxed_in": "r²SCAN+rVV10"}, "bulk_crystal": {"cell": {"a": 7.05, "c": 6.592}, "sites": [["Nb", "3d", 0.1373, 0.8627, 0], ["Te", "1a", 0, 0, 0.3191], ["Br", "3d", 0.5017, 0.4983, 0.2179], ["Cl", "1b", "1/3", "2/3", 0.8009], ["Cl", "3d", 0.8345, 0.1655, 0.7648]], "relaxed_in": "r²SCAN+rVV10", "starting_structure": "a calculated one, made by putting other elements into a structure from the Materials Project or the Crystallography Open Database and relaxing it with the learned potential PET-OMat"}}, "values": {"exfoliation_energy_meV_per_Å2": 12.7, "exfoliation_energy_meV_per_atom": 50, "exfoliation_energy_from_a_better_stacking_meV_per_Å2": 13.1, "layer_band_gap_eV": 1.02, "layer_gap_is_direct": true, "layer_valence_top_at": "M", "layer_conduction_bottom_at": "M", "layer_band_gap_hse06_eV": 1.7, "layer_band_gap_with_spin_orbit_eV": 1.02, "layer_ionisation_energy_eV": [5.5, 5.61], "layer_electron_affinity_eV": [4.48, 4.58], "layer_step_in_vacuum_level_eV": 0.1, "layer_magnetic_order": "none", "layer_thickness_between_outermost_nuclei_Å": 3.69, "layer_strain_when_freed_percent": 0.2, "layer_spacing_in_the_crystal_Å": 6.59, "shortest_contact_between_layers_Å": 3.57}, "ground_state": {"method": "r²SCAN+rVV10", "program": "dft", "energy_above_hull_meV_per_atom": 15, "magnetic_order": "none"}, "notes_on_the_results": {"notes": ["By an estimate from runs of rigid layers, the crystal would gain 0.3 meV/Å² by sliding its layers to another stacking.", "Where the edges lie is less sure than the gap, since other valleys may come close.", "In HSE06, by the DFT code, at the same positions and without spin–orbit coupling or a dipole correction, the layer's gap is 1.70 eV, direct or nearly so. The crystal's gap in HSE06 is 1.59 eV.", "In the DFT code's r²SCAN+rVV10, with no dipole correction, the layer's gap is 1.02 eV with spin–orbit coupling and 1.02 eV without.", "The remaining notes are on the crystal's structure and ground state.", "At its size, the gap in r²SCAN+rVV10 is typically 20 to 40% too narrow, by our tests, and can be under half the real one."]}, "run_times": {"this_property": ["r²SCAN+rVV10 single point, 7 runs (11 atoms): from 21 s (16 k-points, cell with vacuum) to 46 s (150 k-points) on 4 vCPUs (Intel Xeon), summing to 3.4 min.", "r²SCAN+rVV10 single point, 3 runs (11 atoms, 150 k-points): 7 to 11 s each on 16 vCPUs (AMD EPYC), summing to 28 s.", "r²SCAN+rVV10 relaxation in a fixed cell, 3 runs (11 atoms, 25 k-points, cell with vacuum): from 7 s (4 steps) to 12 s (7 steps) on 16 vCPUs (AMD EPYC), summing to 27 s.", "r²SCAN+rVV10 single point with band energies, 4 runs (11 atoms, 16 k-points, cell with vacuum): from 18 s (bands at 14 k-points) to 43 s (bands at 10 k-points) on 4 vCPUs, summing to 1.7 min.", "HSE06 single point with band energies (11 atoms, 36 k-points, bands at 1 k-point, cell with vacuum): 52 s on 32 vCPUs (Intel Xeon).", "HSE06 single point (11 atoms, 4×4×4 k-mesh): 35 s on 16 vCPUs (Intel Xeon).", "r²SCAN+rVV10+SOC single point with band energies (11 atoms, 9 k-points, bands at 8 k-points, cell with vacuum): 12 s on 16 vCPUs (AMD EPYC).", "Together these used 75 vCPU-minutes."]}}